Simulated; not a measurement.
{"formula": "K4CuAgSb2", "space_group": "C2/m", "property": "orbital make-up of the electronic states", "method": {"name": "r²SCAN+rVV10, with Löwdin's projections of the states", "program": "our DFT code", "known_error": "In our tests on 61 crystals, our DFT code and VASP agreed within 0.05 eV on a centre and 1 point on a share nine times in ten, but another choice of orbitals often changes a share by 10 to 60% of itself, and typically moves a centre by 0.1 eV, or by 0.3 for an early metal's d and 0.7 for a metal's p."}, "notes": ["Our DFT code projects the states on free atoms' orbitals, made orthogonal by Löwdin's method, and our own script averages over energy, so counts and shares are approximate.", "A shell's centre is the mean energy of the middle 80% of its filled states, over all its element's atoms, and its marks are the means around their 10% and 90% points. Its count includes its share of the bonds, so a formally empty shell has one too.", "Energies are from the valence-band top, and states are counted down to −12 eV, or −17 for K 3p, Sb 5s and Sb 5p. A shell may have gaps between its marks, so its centre is a mean and needn't be a level. Weight in a distant band can pull a mark far out, and the centre too.", "The shares of the highest filled and the lowest empty state are means over any states that are degenerate with them. Those within 0.3 eV can differ, since a flatter band nearby can outweigh that state.", "These states are calculated without spin–orbit coupling, which would split Sb 5p.", "The remaining notes are on the crystal's structure and ground state.", "The gap in r²SCAN+rVV10 is typically 20 to 30% too narrow, by our tests."], "caution": "Some of these results are doubtful; see the notes after them.", "structure": {"cell": {"a": 8.104, "b": 10.415, "c": 6.156, "beta": 91.94}, "sites": [["K", "8j", 0.1491, 0.3294, 0.251], ["Cu", "2a", 0, 0, 0], ["Ag", "2c", 0, 0, 0.5], ["Sb", "4i", 0.2573, 0, 0.2369]], "relaxed_in": "r²SCAN+rVV10", "starting_structure": "a calculated one from the Open Quantum Materials Database"}, "values": {"filled_shells": {"K 3p": {"electrons_per_atom": 6.0, "centre_eV": -14.68, "lower_mark_eV": -14.8, "upper_mark_eV": -14.5}, "Cu 3d": {"electrons_per_atom": 9.8, "centre_eV": -1.76, "lower_mark_eV": -2.4, "upper_mark_eV": -1.1}, "Ag 4d": {"electrons_per_atom": 9.9, "centre_eV": -4.1, "lower_mark_eV": -4.4, "upper_mark_eV": -3.6}, "Sb 5s": {"electrons_per_atom": 1.7, "centre_eV": -8.36, "lower_mark_eV": -8.7, "upper_mark_eV": -5.7}, "Sb 5p": {"electrons_per_atom": 4.6, "centre_eV": -1.16, "lower_mark_eV": -3.1, "upper_mark_eV": -0.3}}, "shares_within_0.3_eV_of_the_valence_band_top_percent": {"Sb 5p": 74, "Cu 3d": 14, "Ag 4d": 2, "the rest": 10}, "shares_within_0.3_eV_of_the_conduction_band_bottom_percent": {"Sb 5p": 6, "the rest": 93}, "shares_of_the_highest_filled_state_percent": {"Sb 5p": 79, "Cu 3d": 11, "Ag 4d": 3, "the rest": 7}, "shares_of_the_lowest_empty_state_percent": {"Sb 5p": 2, "the rest": 98}}, "ground_state": {"method": "r²SCAN+rVV10", "program": "our DFT code", "energy_above_hull_meV_per_atom": 16, "magnetic_order": "none"}, "notes_on_the_results": {"notes": ["The highest energy at which K 3p holds most of the states is −14.51 eV, and the next band begins 5.60 eV above that.", "The rest of the states lies in shells that aren't named, such as most elements' outer s, or in no orbital, as between the atoms. At the conduction-band bottom it is so large that the named shells are a poor description. Most metals' empty p shells aren't projected on, so their neighbours' counts and shares take in part of that weight."]}, "run_times": {"this_property": ["Our DFT code, r²SCAN+rVV10 single point with density of states (8 atoms, 4×4×4 k-mesh, 9×9×9 k-mesh for the density of states): 14 s on 16 vCPUs (AMD EPYC)."]}}